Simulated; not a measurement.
{"formula": "TlCeP2S7", "space_group": "P2_1/c", "property": "refractive index and optical absorption", "method": {"name": "r²SCAN+rVV10 by independent particles, moved to HSE06's gap, without excitons, local fields, phonons or spin–orbit coupling", "program": "dft", "known_error": "We have no test on magnets, and in our tests on 54 other crystals with direct gaps over 1.2 eV, it missed the refractive index measured below the gap by 3% on average."}, "notes": ["Spin–orbit coupling, which is left out, splits a partly filled f shell, and may change the gap and this spectrum markedly.", "The onsets share the error of HSE06's gap. We have no test on such magnets, and in our tests on 44 magnetic insulators of 3d metals HSE06 missed the measured gap by 0.7 eV on average.", "Coordinates of k are in the reciprocal axes of the conventional cell.", "The remaining notes are on the crystal's structure and ground state.", "r²SCAN leaves the 4f electron of trivalent Ce at the Fermi level, which can make an insulator a metal. A partly filled 4f shell has several states in r²SCAN, and a calculation can end in one that is up to 0.1 eV per atom above the lowest.", "r²SCAN+rVV10 can choose the wrong magnetic order, or give one to a crystal that really has none."], "caution": "Some of these results are doubtful; see the notes after them.", "values": {"refractive_index_at_long_wavelengths": 2.2, "electronic_permittivity": 4.82, "refractive_index_at_589_nm": 2.25, "refractive_index_at_589_nm_by_polarisation": {"nearly perpendicular to the bc plane": 2.23, "along b": 2.25, "at 3° from c": 2.28}, "birefringence_at_long_wavelengths": 0.044, "birefringence_at_589_nm": 0.05, "abbe_number": 29, "onset_of_direct_absorption_at_1_per_μm_eV": 3.35, "onset_above_band_gap_eV": 0.02, "onset_of_direct_absorption_at_10_per_μm_eV": 5.44, "direct_absorption_at_589_nm_per_μm": 0, "efficiency_of_an_ideal_solar_cell_0.5_μm_thick_by_direct_absorption_percent": 0.5}, "structure": {"cell": {"a": 9.665, "b": 12.256, "c": 9.06, "beta": 90.39}, "sites": [["Tl", "4e", 0.104, 0.19, 0.1265], ["Ce", "4e", 0.3552, 0.6433, 0.6097], ["P", "4e", 0.2212, 0.5983, 0.9777], ["P", "4e", 0.3106, 0.0384, 0.8008], ["S", "4e", 0.1213, 0.7041, 0.1104], ["S", "4e", 0.1255, 0.5541, 0.79], ["S", "4e", 0.1585, 0.5223, 0.4284], ["S", "4e", 0.2457, 0.0577, 0.5778], ["S", "4e", 0.3491, 0.1961, 0.8543], ["S", "4e", 0.4101, 0.6626, 0.932], ["S", "4e", 0.4787, 0.5603, 0.3178]], "relaxed_in": "r²SCAN+rVV10", "starting_structure": "a calculated one from the Materials Project"}, "ground_state": {"method": "r²SCAN+rVV10", "program": "dft", "energy_above_hull_meV_per_atom": 0, "magnetic_order": "ferromagnetic", "kind_of_order_is_decided_in_this_method": false}, "notes_on_the_results": {"notes": ["Every transition is moved up by 2.37 eV, which makes the least direct gap 3.34 eV, as in HSE06. That is also its band gap.", "The transition across r²SCAN+rVV10's least direct gap, at a point near k = (0.38, 0.04, 0.47), is forbidden or nearly so: its Kane energy 2|p|²/m is under 0.01 eV. The first transition at that point whose mean Kane energy is 1 eV or more lies 2.58 eV higher.", "Some polarisation reaches 1 per μm at 3.34 eV, but from 3.42 to 3.89 eV none does, and only at 4.86 eV do they all. The first polarisation lies at 12° from c and the last at 11° from a, 67° apart. In between, the strongest absorption falls back to 0.00 per μm, at 3.65 eV.", "Up to 10 eV, the mean ε₂, smoothed by 0.1 eV, has a peak of 8.1 at 7.1 eV.", "The shift exceeds the gap that it corrects, so the strength of the absorption near the edge is uncertain. Where that absorption is strong, the index is uncertain too, even at long wavelengths. In a magnet one shift for all transitions is crude, and those within an ion's own shell, which colour many such crystals, are missing. With Tl, spin–orbit coupling could lower the edge by anything from almost nothing to about 1.2 eV, and no value from this spectrum is corrected for that. If p, d or f levels of Tl form a band edge, spin–orbit coupling mixes them, which can brighten a weak or forbidden transition, though not one that parity forbids, and can shrink the spread between polarisations. r²SCAN+rVV10 misplaces the f levels of Ce, so the transitions from or to them are unreliable.", "A weaker band lies below the main absorption, and the onset at 1 per μm may be either's.", "The remaining notes are on the crystal's structure and ground state.", "The magnetic order is undecided, since the lowest states are too close to rank with confidence.", "Beside the open 4f shell of trivalent Ce, the gap in r²SCAN+rVV10 usually opens at the 4f levels, and one of this size was typically a third of HSE06's in our tests."]}, "run_times": {"this_property": ["HSE06 single point with band energies, with its SCF unconverged (44 atoms, 4 k-points, bands at 6 k-points, spin-polarised): 3.8 min on 32 vCPUs (AMD EPYC).", "HSE06 single point with band energies (44 atoms, 4 k-points, bands at 6 k-points, spin-polarised): 47 min on 32 vCPUs (AMD EPYC).", "r²SCAN+rVV10 single point with independent-particle optics, with its SCF unconverged, 3 runs (44 atoms, 32 k-points, spin-polarised): from 11 min to 25 min (both of those: 1 k-point for the optics, 112 empty bands) on 16 vCPUs (AMD EPYC), summing to 51 min.", "r²SCAN+rVV10 single point with independent-particle optics, 2 runs (44 atoms, 32 k-points, spin-polarised): 11 min (1 k-point for the optics, 112 empty bands) and 64 min (243 empty bands, k·p interpolation between the k-points) on 32 vCPUs.", "Together these used 81 vCPU-hours."]}}